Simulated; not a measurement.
{"fragment": "SiHCl3", "formula": "SiHCl3", "face": "C54-TiSi₂(111)", "about": "Part of a network of reactions for the thermal atomic layer deposition of TiSi2 on itself. The slab was cut from the crystal at rev-vdW-DF2's lattice (a = 4.805, b = 8.267, c = 8.541 Å), and is 6.9 Å thick, with its lowest 42% of atoms held and Si outermost. In rev-vdW-DF2 it had the lowest surface energy of 26 endings of 9 low-index faces that aren't polar, each in its smallest cell, at chemical potentials midway between those of the film's equilibria with its two neighbouring solids. In rev-vdW-DF2's tests of this slab with Cl, CO and an adatom, a finer k-mesh than the energies' moved an energy of adsorption by up to 0.01 eV (1.1%), a wider cell (where the site was the same) by 0.006 eV (0.5%), and more held layers by 0.04 eV (3.5%), where the percentages are of those energies' mean size. The film is taken to be this form of the crystal, though it may grow in another, or be amorphous.", "method": "Plane-wave PAW DFT. rev-vdW-DF2 made the structures and vibrations, from starts that learned potentials proposed, and r²SCAN+rVV10, optB88-vdW and RPBE are single points on those structures. optB88-vdW is close kin to rev-vdW-DF2, so their agreement shows little, and RPBE has no dispersion, so it binds large fragments too weakly. A star marks what is adsorbed. Each fragment is alone in its cell on a clean face, where a film that grows is crowded and rough. Energies are electronic, with no zero-point energy unless they say so. The slab is Ti24Si48, with its lowest 30 atoms held, in a cell of 1.36 nm² by 25 Å, with a dipole correction. Its k-mesh is 2×2 shifted for structures and 3×3 for energies, which are extrapolated from a Gaussian smearing of 0.2 eV. Each energy had a search for lower electronic states. rev-vdW-DF2's also tested for a magnet, and the other methods have spin only where it found one. Free molecules and solids were relaxed in rev-vdW-DF2 too, in cells and meshes of their own, and each method has one cutoff for them and the slab. Atoms count as bonded within 1.22 times the sum of their covalent radii plus 0.1 Å, and hollows of different stacking aren't told apart. Wavenumbers are with the slab held still, so by the reduced mass the stretch of a bond to one of its atoms is too low, by up to about half where that atom is much the lighter.", "search": "The learned potential PET-MAD relaxed 112 starts, which were made by bringing the free molecule down onto the face, so a form that lies behind a barrier isn't among them. It then tried 64 changes to the lowest. Another learned potential relaxed 144 more starts. DFT relaxed 5 of the proposed structures.", "known_errors": ["Against 9 binding energies of H, O and small molecules on Ru, Rh and Ir, derived from measurements, the mean absolute error was 0.33 eV (29% of the mean size) in rev-vdW-DF2, 0.49 (43%) in r²SCAN+rVV10, 0.33 (29%) in optB88-vdW and 0.29 (25%) in RPBE. In rev-vdW-DF2, all of them were too strong. RPBE's error is mostly that of NH₃ and two alkanes, which it binds too weakly or not at all. In rev-vdW-DF2, 7 differences between them of over 0.2 eV (0.61 on average) were 25% off, and 100% had the right sign. So rev-vdW-DF2 missed our pass mark (0.2 eV and 25%, with differences under 50% off and 85% right in sign). Trends between faces are barely tested. No measured case had a halogen, a precursor or a large ligand, or was on Mo or a compound.", "A random 75 early fragments were searched again, about three times as hard and from another seed. In rev-vdW-DF2 that found a state over 0.1 eV lower (3% of a mean formation energy) in 6 of them, by at most 0.8 eV. The larger ones among them had had about 50 to 65 starts on PET-MAD, where later ones have 112."], "adsorption_energy_eV": {"reaction": "SiHCl3(g) → SiHCl3*", "rev-vdW-DF2": -0.37, "r²SCAN+rVV10": -0.38, "optB88-vdW": -0.48, "RPBE": 0.21, "range": "0.69 eV, 192% of their mean size (0.11 eV without RPBE)", "signs": "differ, but only by RPBE's"}, "formation_energy_eV": {"reaction": "3 HCl(g) + SiH4(g) → SiHCl3* + 3 H2(g)", "rev-vdW-DF2": -2.79, "r²SCAN+rVV10": -2.91, "optB88-vdW": -2.97, "RPBE": -1.93, "range": "1.04 eV, 39% of their mean size (0.18 eV without RPBE)", "signs": "agree"}, "desorption": {"about": "Whole, by detailed balance with an ideal gas, assuming that every collision sticks with no barrier, on 15 sites a nm². It may react sooner. The adsorbate's atoms vibrate harmonically on a rigid slab, with imaginary modes and those under 50 cm⁻¹ raised to that, which understates the entropy of what is loosely bound.", "°C": [200, 300, 400], "rev-vdW-DF2_zero_point_change_on_adsorbing_eV": 0.02, "free_energy_of_adsorption_at_10_Pa_eV": {"rev-vdW-DF2": [0.82, 1.05, 1.28], "r²SCAN+rVV10": [0.82, 1.05, 1.28], "optB88-vdW": [0.71, 0.95, 1.18]}, "log10_rate_constant_per_s": {"rev-vdW-DF2": [12.6, 13.1, 13.4], "r²SCAN+rVV10": [12.5, 13.0, 13.3], "optB88-vdW": [11.4, 12.1, 12.6], "range": [1.2, 1.0, 0.8]}, "unbound_at_this_structure_or_too_weakly_bound_for_a_rate_in": ["RPBE"]}, "in_rev-vdW-DF2": {"bonded": "no bond to the slab", "bonds_to_the_slab_Å": "none, and the nearest contact is 3.82 Å", "own_bonds_Å": {"Cl1–Si2": 2.05, "Si2–H3": 1.48, "Si2–Cl4": 2.05, "Si2–Cl5": 2.05}, "bader_charge_e": -0.05, "bader_charges_e": {"Cl1": -0.74, "Si2": 2.8, "H3": -0.61, "Cl4": -0.75, "Cl5": -0.74}, "work_function_eV": {"clean": 4.68, "with_it": 4.41}, "largest_move_of_a_slab_atom_Å": 0.01, "wavenumbers_cm-1": "11 16 22 36 40 42 164 164 235 467 562 564 766 769 2233", "structure_Å": "Cl1 0.00 0.00 3.00; Si2 -1.67 -0.95 3.71; H3 -1.59 -1.03 5.19; Cl4 -1.76 -2.84 2.94; Cl5 -3.33 0.10 3.17"}, "doubts": ["Some of these results are doubtful; see the notes after them."], "notes_on_the_results": {"doubts": ["It has a pose 0.34 eV lower in rev-vdW-DF2 that counts as broken, though its Si–H distance is only 2.05 Å, so its energy depends on where a bond is taken to end.", "In DFT 3 of its 5 starts didn't stay whole, and the lowest of those became SiCl3* + H*, so this minimum may be a high and short-lived one, whose energy is no guide to how strongly the face binds it."]}, "run_times": ["a search for a fragment's poses with the learned potential PET-MAD (77 atoms): 491 s on 16 vCPUs (AMD EPYC).", "relaxations with a learned potential, and not DFT (77 atoms): 10 s on one shared H100.", "rev-vdW-DF2 relaxation of a slab, 7 runs (72 to 77 atoms): 25 to 249 s each on 16 vCPUs (AMD EPYC).", "rev-vdW-DF2 single point on a slab, with a search for lower electronic states, 3 runs (72 to 77 atoms): 14 to 281 s each on 16 vCPUs (AMD EPYC).", "r²SCAN+rVV10 single point on a slab, with a search for lower electronic states, 2 runs (72 to 77 atoms): 85 to 150 s each on 16 vCPUs (AMD EPYC).", "optB88-vdW single point on a slab, with a search for lower electronic states, 2 runs (72 to 77 atoms): 27 to 57 s each on 16 vCPUs (AMD EPYC, Intel Xeon).", "RPBE single point on a slab, with a search for lower electronic states, 2 runs (72 to 77 atoms): 19 to 42 s each on 16 vCPUs (AMD EPYC).", "rev-vdW-DF2 force constants of an adsorbate by finite differences in the DFT code (77 atoms): 577 s on 16 vCPUs (AMD EPYC)."]}